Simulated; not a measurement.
{"formula": "Sc3Zn4Sn2", "space_group": "C2/m", "property": "Bader charges", "method": {"name": "r²SCAN, with Bader's analysis of the density", "program": "our DFT code", "known_error": "In our tests on over 100 crystals, our DFT code's and VASP's mean charges of an element differed by 0.01 e in the median, and by about 0.3 e at most, in perchlorates, where our DFT code's match a calculation with all the electrons."}, "notes": ["Sites are numbered by element in the order of the structure's list, and are given only where an element's atoms differ by 0.05 e or more.", "A Bader charge is not an oxidation state: in a salt it's usually smaller, and in an alloy it also counts how the atoms share the space.", "Our own script averages the atoms' charges, and gives any maximum of the density on a bond between two like atoms of a non-metal or metalloid to those atoms.", "Electrons between the atoms, as in an electride, count as an atom's unless the density has a maximum there.", "The values leave out spin–orbit coupling."], "structure": {"cell": {"a": 10.281, "b": 4.431, "c": 8.343, "beta": 115.74}, "sites": [["Sc", "2a", 0, 0, 0], ["Sc", "4i", 0.3346, 0, 0.3294], ["Zn", "4i", 0.03, 0, 0.3748], ["Zn", "4i", 0.2569, 0, 0.9401], ["Sn", "4i", 0.384, 0, 0.7219]], "relaxed_in": "r²SCAN", "starting_structure": "a calculated one from the Alexandria database"}, "values": {"mean_charges_e": {"Sc": 1.44, "Zn": -0.51, "Sn": -1.13}, "charges_of_unlike_sites_e": {"Zn1": -0.47, "Zn2": -0.55}, "mean_basin_volumes_Å3": {"Sc": 12.5, "Zn": 18.7, "Sn": 29.5}}, "ground_state": {"method": "r²SCAN", "program": "our DFT code", "energy_above_hull_meV_per_atom": 12, "magnetic_order": "none"}, "run_times": {"this_property": ["Our DFT code, r²SCAN single point with Bader charges (9 atoms, 576 k-points): 17 s on 16 vCPUs (AMD EPYC)."]}}